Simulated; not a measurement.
{"step": "Mo(PF3)* → Mo* + PF3*", "face": "hexagonal MoSi₂(10-11)", "about": "Part of a network of reactions for the thermal atomic layer deposition of MoSi2 on itself. The slab was cut from the crystal at rev-vdW-DF2's lattice (a = 4.612, c = 6.600 Å), and is 6.8 Å thick, with its lowest 45% of atoms held and Si outermost. In rev-vdW-DF2 it had the lowest surface energy, by only 0.7%, of 24 endings of 6 low-index faces that aren't polar, each in its smallest cell, at chemical potentials midway between those of the film's equilibria with its two neighbouring solids. In rev-vdW-DF2's tests of this slab with Cl, CO and an adatom, a finer k-mesh than the energies' moved an energy of adsorption by up to 0.02 eV (1.5%), a wider cell (where the site was the same) by 0.02 eV (1.3%), and more held layers by 0.03 eV (2.0%), where the percentages are of those energies' mean size. The solid MoSi2 of a cycle's reactions is the usual form, against which this one's static energy is +0.028 eV an atom in rev-vdW-DF2. The film is taken to be this form of the crystal, though it may grow in another, or be amorphous.", "method": "Plane-wave PAW DFT in our DFT code. rev-vdW-DF2 made the structures and vibrations, from starts that learned potentials proposed, and r²SCAN+rVV10, optB88-vdW and RPBE are single points on those structures. optB88-vdW is close kin to rev-vdW-DF2, so their agreement shows little, and RPBE has no dispersion, so it binds large fragments too weakly. A star marks what is adsorbed. Each fragment is alone in its cell on a clean face, where a film that grows is crowded and rough. Energies are electronic, with no zero-point energy unless they say so. The slab is Mo18Si42, with its lowest 27 atoms held, in a cell of 1.07 nm² by 25 Å, with a dipole correction. Its k-mesh is 2×2 shifted for structures and 3×3 for energies, which are extrapolated from a Gaussian smearing of 0.2 eV. Each energy had a search for lower electronic states. rev-vdW-DF2's also tested for a magnet, and the other methods have spin only where it found one. Wavenumbers are with the slab held still, so by the reduced mass the stretch of a bond to one of its atoms is too low, by up to about half where that atom is much the lighter. Reactants and products are each at their lowest found, and apart, from runs that aren't among those timed here. Atoms count as bonded within 1.22 times the sum of their covalent radii plus 0.1 Å, and hollows of different stacking aren't told apart.", "search": "The learned potential PET-MAD began 18 scans and 40 guesses with the bonds half made, and refined the lowest, which it also tried at 24 other places. Another learned potential climbed from 32 copies of the lowest tops. DFT tried 4 of the lowest paths, and a lower one may exist. Moves between sites and conformers are taken to be faster than the step. One calculator jumped between all these structures, which is the likely cause of any warning on its trajectory's energy.", "known_errors": ["Against 15 barriers of small molecules on Ru, Rh, Ir and NiAl, derived from measurements (three are those of functionals that match molecular beams, one of them RPBE), the mean absolute error was 0.41 eV (46% of the mean size) in rev-vdW-DF2, 0.50 (55%) in r²SCAN+rVV10, 0.35 (39%) in optB88-vdW and 0.16 (18%) in RPBE. On average rev-vdW-DF2 put the 7 from the gas 0.56 eV (77%) too low, the 5 splittings on the surface 0.29 eV (31%) too low and the 3 recombinations 0.28 eV (22%) too high. In rev-vdW-DF2, 29 differences between them of over 0.2 eV (0.87 on average) were 58% off, and 86% had the right sign. So rev-vdW-DF2 missed our pass mark (0.2 eV and 25%, with differences under 50% off and 85% right in sign). RPBE met it. Trends between faces are barely tested. No measured case had a halogen, a precursor or a large ligand, or was on Mo or a silicide.", "In all 26 whole reactions that were checked against tabulated enthalpies (of metal halides, carbonyls and RuO₄), all four methods put the way from the gaseous precursor to the film too far uphill, by a mean 1.6 to 1.9 eV a molecule (47% to 57% of the mean size). Their spread doesn't show this error, and how it's shared among the steps is unknown.", "A random 162 steps were searched again on PET-MAD alone, about three times as hard and from another seed. In rev-vdW-DF2 its top was over 0.1 eV lower (about 14% of a typical barrier) in 24, and that much higher in 11. Only 10 of the lower ones were converged saddles that lead to the products, and those were at most 0.5 eV lower.", "As a test of the program alone, VASP made r²SCAN+rVV10 single points on the same structures for 1099 steps of smaller fragments without spin. Its barriers differed from our DFT code's by a mean 0.004 eV (0.6% of their mean size), and by at most 0.03."], "outcome": "On the lowest proposed path DFT couldn't converge this step's saddle, so the barrier is only an estimate, which may be too high or too low. The top is no stationary point: DFT relaxed it with its reacting coordinates held where PET-MAD's path was highest, and with springs on any other bond within the adsorbate that was about to part. ", "reaction_energy_eV": {"rev-vdW-DF2": 0.19, "r²SCAN+rVV10": 0.33, "optB88-vdW": 0.17, "RPBE": 0.48, "range": "0.31 eV, 106% of their mean size (0.16 eV without RPBE)", "signs": "agree"}, "in_rev-vdW-DF2": {"apart": {"Mo(PF3)*": "Mo to 1 Mo and 4 Si", "Mo*": "Mo to 2 Mo and 4 Si", "PF3*": "P to 1 Mo"}, "at_the_top": {"bonds_to_the_slab_Å": {"Mo1–Si(s)": [2.35, 2.35, 2.42, 3.1], "Mo1–Mo(s)": [2.58, 3.4]}, "own_bonds_Å": {"F2–P3": 1.59, "P3–F4": 1.59, "P3–F5": 1.6}, "bader_charge_e": -0.01, "bader_charges_e": {"Mo1": 0.05, "F2": -0.79, "P3": 2.33, "F4": -0.79, "F5": -0.81}, "work_function_eV": {"clean": 5.07, "with_it": 4.91}, "d_band_centre_of_the_bonded_atoms_when_clean_eV": -0.2, "largest_move_of_a_slab_atom_Å": 0.36, "wavenumbers_cm-1": "14i 10 21 40 44 57 141 184 223 314 319 443 764 786 807"}}, "run_times": ["a search for a fragment's poses with the learned potential PET-MAD (65 atoms): 717 s on 16 vCPUs (Intel Xeon).", "a search for a step's saddles with the learned potential PET-MAD (65 atoms): 1,605 s on 16 vCPUs (AMD EPYC).", "rev-vdW-DF2 search for a saddle and its ends in our DFT code, with the learned potential PET-MAD choosing the steps (65 atoms): 1,683 s on 16 vCPUs (Intel Xeon).", "rev-vdW-DF2 relaxation of a slab in our DFT code (60 atoms): 35 s on 16 vCPUs (Intel Xeon).", "rev-vdW-DF2 single point on a slab in our DFT code, with a search for lower electronic states, 3 runs (60 to 65 atoms): 21 to 258 s each on 16 vCPUs (AMD EPYC, Intel Xeon).", "r²SCAN+rVV10 single point on a slab in our DFT code, with a search for lower electronic states, 2 runs (60 to 65 atoms): 94 to 102 s each on 16 vCPUs (AMD EPYC, Intel Xeon).", "optB88-vdW single point on a slab in our DFT code, with a search for lower electronic states, 2 runs (60 to 65 atoms): 38 to 75 s each on 16 vCPUs (Intel Xeon).", "RPBE single point on a slab in our DFT code, with a search for lower electronic states, 2 runs (60 to 65 atoms): 33 to 37 s each on 16 vCPUs (Intel Xeon).", "searches for saddles and their ends with a learned potential, and not DFT (65 atoms): 32 s on one shared H100.", "rev-vdW-DF2 force constants of an adsorbate by finite differences in our DFT code (65 atoms): 794 s on 16 vCPUs (Intel Xeon)."]}